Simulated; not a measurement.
{"material": "Sr₀.₅Pb₀.₅Ti₀.₇₅Ge₀.₂₅O₃/YGa₀.₅In₀.₅O₃ on KTaO₃(001)", "family": "junctions of perovskite oxides", "design": {"substrate": "KTaO3", "face": "001", "first": "Sr0.5Pb0.5Ti0.75Ge0.25O3", "second": "YGa0.5In0.5O3"}, "junction": "Sr₀.₅Pb₀.₅Ti₀.₇₅Ge₀.₂₅O₃/YGa₀.₅In₀.₅O₃ on KTaO₃(001)", "structure": "perovskite", "substrate": "KTaO₃", "face": "(001)", "method": {"program": "dft", "version": "0.2.0 for most permittivities and relaxations of superlattices", "settings": "PAW at 520 eV. Each layer is relaxed in r²SCAN as a strained bulk crystal. Its band edges are those of a dielectric-dependent hybrid, which is PBE0 with its share of exact exchange set once to the inverse of the layer's electronic permittivity in r²SCAN. r²SCAN adds the shifts from a finer k-mesh and from spin–orbit coupling. The potentials at the atoms of an r²SCAN superlattice line up the two layers, whose middles are held while the interfaces relax, and the barriers are the mean of its two interfaces'."}, "check_against_measurements": {"summary": "The barrier for holes was compared with five measured junctions (Schafranek et al., 2011; Treske et al., 2015; Baniecki et al., 2017; Kim et al., 2019; Hoffmann et al., 2026), which are too few for a verdict. Two of the five are photoemission values that their authors think 0.3 and 0.4 eV too small, and two more junctions were left out since laboratories disagree. Its mean error was 0.58 eV in a value, more than the measured values' mean size of 0.34 eV, and 0.43 eV in a change between two junctions, which beats predicting no change (0.73 eV) only through one of the five. Two barriers calculated as 1.1 eV were measured as 0.16 and 0.30 eV, and one calculated as −0.54 eV as 0.15 eV. HSE06, which hadn't been chosen beforehand, did better on the same five, with 0.37 eV in a value and 0.16 eV in a change. The barrier for electrons did worse than predicting no change, with a mean error of 1.2 eV on six junctions, whose values were derived from valence offsets and gaps, or from tunnelling fits that their authors call underestimates (Kim et al., 2017 and 2019; Cho et al., 2021). Alloys and the gaps are unchecked.", "properties": {"barrier for holes": {"bar": "missed, with too few cases, an error in a change of 0.43 eV, against a bar of 0.35 and 0.73 for predicting no change, and an error in a value of 0.58 eV, against a bar of 0.17", "least_change_taken_as_resolved": "0.75 eV"}}, "failed": {"barrier for electrons": "an error in a change of 0.83 eV, against a bar of 0.13 and 0.27 for predicting no change"}}, "warnings": "An alloy is one small ordered cell, the interfaces are undoped, and the atoms don't vibrate. Whether a layer could be grown, or would relax its strain, separate or take another structure, is untested. Each bulk layer keeps a centre of inversion, so a ferroelectric is calculated unpolarised. The superlattice's free planes can polarise. In five junctions with a titanate, barring their moves in the plane changed the r²SCAN line-up by up to 0.05 eV. Relaxed in the DFT code's r²SCAN, eleven alloys' lattice constants lay from 0.1% below to 0.8% above the interpolated ones, so an alloy's strains can be out by that much. Two B cations in equal amounts are in rock-salt order, whose gap may be far from a random alloy's. The layers share an AO plane at one interface and a BO₂ plane at the other, and the barriers are the mean of the two. Those planes leave no charge even where the cations' valences differ, so any electron gas is left out.", "definitions": "The barrier for electrons is the second layer's conduction edge less the first's, and that for holes is the first's valence edge less the second's. Of the four methods, the last is the result, and the only one that the check against measurements speaks of. The substrate only sets the lattice in the plane. Strain is positive under tension, against a lattice that in an alloy is interpolated linearly between calculated ones.", "barriers_from_the_first_layer_into_the_second_eV": {"r²SCAN": {"electrons": 1.548, "holes": 0.354}, "HSE06": {"electrons": 1.346, "holes": 0.619}, "dielectric-dependent hybrid": {"electrons": 1.555, "holes": 0.939}, "that hybrid with spin–orbit coupling": {"electrons": 1.569, "holes": 0.946}}, "calculated_alignment": "straddling (type I)", "layers": [{"material": "Sr₀.₅Pb₀.₅Ti₀.₇₅Ge₀.₂₅O₃", "is_an_ordered_model_of_an_alloy": true, "strains_along_the_cell_vectors_in_the_plane_percent": [2.43, 2.43], "principal_strains_in_the_plane_percent": [2.43, 2.43], "strain_along_the_growth_percent": -1.68, "mean_bonds_A": {"Ti–O": 1.981, "Ge–O": 1.934}, "mean_B_O_B_angles_degrees": {"in the plane": 176.6, "across the plane": 175.5}, "electronic_permittivity_r2scan": 6.09, "share_of_exact_exchange": 0.164, "orbitals_of_the_edges_r2scan": {"valence": {"O 2p": 0.741, "Pb 6s": 0.255}, "conduction": {"Ti 3d": 0.998}}, "gap_eV": {"r²SCAN": 1.917, "HSE06": 2.759, "dielectric-dependent hybrid": 2.806, "that hybrid with spin–orbit coupling": 2.783}, "structure_before_relaxing_A": {"symbols": ["O", "O", "O", "O", "O", "O", "O", "O", "O", "O", "O", "O", "Ti", "Ti", "Ti", "Ge", "Sr", "Pb", "Sr", "Pb"], "cell": [[5.643, 0.0, 0.0], [0.0, 5.643, 0.0], [0.0, 0.0, 7.679463]], "positions": [[1.269675, 1.551825, -0.191984], [4.091175, 1.269675, 0.191984], [1.551825, 4.373325, -0.191984], [4.373325, 4.091175, 0.191984], [0.282154, 0.0, 1.919866], [2.539346, 2.8215, 1.919866], [1.269675, 1.551825, 4.031716], [4.091175, 1.269675, 3.647747], [1.551825, 4.373325, 4.031716], [4.373325, 4.091175, 3.647747], [-0.282154, 0.0, 5.759597], [3.103654, 2.8215, 5.759597], [0.0, 0.0, 0.0], [2.8215, 2.8215, 0.0], [0.0, 0.0, 3.839731], [2.8215, 2.8215, 3.839731], [2.8215, 0.0, 1.919866], [0.0, 2.8215, 1.919866], [2.8215, 0.0, 5.759597], [0.0, 2.8215, 5.759597]]}, "structure_after_relaxing_A": {"symbols": ["O", "O", "O", "O", "O", "O", "O", "O", "O", "O", "O", "O", "Ti", "Ti", "Ti", "Ge", "Sr", "Pb", "Sr", "Pb"], "cell": [[5.643, 0.0, 0.0], [0.0, 5.643, 0.0], [-0.000426, -0.000384, 7.660288]], "positions": [[1.429455, 1.393877, 7.616236], [4.211284, 1.391973, 0.06143], [1.43129, 4.250644, 7.598859], [4.213119, 4.248739, 0.044052], [0.078435, -0.01135, 1.924745], [2.751981, 2.834936, 1.957341], [1.445894, 1.420378, 3.876586], [4.196417, 1.420043, 3.765017], [1.446158, 4.222573, 3.895271], [4.19668, 4.222238, 3.783703], [5.564139, 0.010966, 5.735543], [2.890594, 2.807681, 5.702947], [-0.0, -0.0, 0.0], [2.8215, 2.8215, 0.0], [-0.000213, -0.000192, 3.830144], [2.821287, 2.821308, 3.830144], [2.80737, -0.002958, 1.92238], [-0.025705, 2.816849, 1.939591], [2.835205, 0.002575, 5.737908], [0.025279, 2.825768, 5.720698]]}}, {"material": "YGa₀.₅In₀.₅O₃", "is_an_ordered_model_of_an_alloy": true, "strains_along_the_cell_vectors_in_the_plane_percent": [2.14, 2.14], "principal_strains_in_the_plane_percent": [2.14, 2.14], "strain_along_the_growth_percent": -1.99, "mean_bonds_A": {"In–O": 2.171, "Ga–O": 2.01}, "mean_B_O_B_angles_degrees": {"in the plane": 142.8, "across the plane": 136.3}, "electronic_permittivity_r2scan": 4.27, "share_of_exact_exchange": 0.234, "orbitals_of_the_edges_r2scan": {"valence": {"O 2p": 0.962, "In 4d": 0.021, "Ga 3d": 0.009, "Y 4d": 0.006}, "conduction": {"O 2s": 0.272, "O 2p": 0.143, "In 5s": 0.226, "Ga 4s": 0.132, "Y 4s": 0.011, "Y 5s": 0.211}}, "gap_eV": {"r²SCAN": 3.82, "HSE06": 4.725, "dielectric-dependent hybrid": 5.3, "that hybrid with spin–orbit coupling": 5.299}, "structure_before_relaxing_A": {"symbols": ["O", "O", "O", "O", "O", "O", "O", "O", "O", "O", "O", "O", "In", "Ga", "Ga", "In", "Y", "Y", "Y", "Y"], "cell": [[5.643, 0.0, 0.0], [0.0, 5.643, 0.0], [0.0, 0.0, 7.71456]], "positions": [[1.269675, 1.551825, -0.192877], [4.091175, 1.269675, 0.192877], [1.551825, 4.373325, -0.192877], [4.373325, 4.091175, 0.192877], [0.282131, 0.0, 1.92864], [2.539369, 2.8215, 1.92864], [1.269675, 1.551825, 4.050157], [4.091175, 1.269675, 3.664403], [1.551825, 4.373325, 4.050157], [4.373325, 4.091175, 3.664403], [-0.282131, 0.0, 5.78592], [3.103631, 2.8215, 5.78592], [0.0, 0.0, 0.0], [2.8215, 2.8215, 0.0], [0.0, 0.0, 3.85728], [2.8215, 2.8215, 3.85728], [2.8215, 0.0, 1.92864], [0.0, 2.8215, 1.92864], [2.8215, 0.0, 5.78592], [0.0, 2.8215, 5.78592]]}, "structure_after_relaxing_A": {"symbols": ["O", "O", "O", "O", "O", "O", "O", "O", "O", "O", "O", "O", "In", "Ga", "Ga", "In", "Y", "Y", "Y", "Y"], "cell": [[5.643, 0.0, 0.0], [0.0, 5.643, 0.0], [0.012422, 0.0, 7.657447]], "positions": [[1.161267, 1.794851, 7.187835], [3.824665, 1.123993, 0.476365], [1.830757, 4.519007, 7.181082], [4.494156, 3.848149, 0.469613], [0.708294, 0.300488, 1.996509], [2.119417, 3.121988, 1.832214], [1.009376, 1.697507, 4.305089], [3.976555, 1.026649, 3.359111], [1.678867, 4.616351, 4.298336], [4.646046, 3.945493, 3.352358], [4.947128, -0.300488, 5.660938], [3.536005, 2.521012, 5.825233], [0.0, -0.0, -0.0], [2.8215, 2.8215, -0.0], [0.006211, -0.0, 3.828724], [2.827711, 2.8215, 3.828724], [2.892754, -0.341467, 1.900943], [-0.065043, 2.480033, 1.92778], [2.762668, 0.341467, 5.756504], [0.077465, 3.162967, 5.729667]]}}], "superlattice": {"thicknesses_A": {"Sr₀.₅Pb₀.₅Ti₀.₇₅Ge₀.₂₅O₃": 21.1, "YGa₀.₅In₀.₅O₃": 24.9}, "atoms_held": [1, 3, 6, 8, 11, 14, 17, 20, 23, 26, 29, 31, 34, 36, 39, 42, 45, 48, 51, 53, 56, 59, 63, 66, 70, 73, 76, 79, 82, 85, 89, 92, 95, 98, 102, 105, 108, 111, 115, 118], "structure_before_relaxing_A": {"symbols": ["O", "O", "O", "O", "O", "O", "O", "O", "O", "O", "O", "O", "O", "O", "O", "O", "O", "O", "O", "O", "O", "O", "O", "O", "O", "O", "O", "O", "O", "O", "O", "O", "O", "Ti", "Ti", "Ti", "Ti", "Ti", "Ti", "Ti", "Ti", "Ge", "Ge", "Ge", "Sr", "Sr", "Sr", "Pb", "Pb", "Pb", "Sr", "Sr", "Pb", "Pb", "Pb", "O", "O", "O", "O", "O", "O", "O", "O", "O", "O", "O", "O", "O", "O", "O", "O", "O", "O", "O", "O", "O", "O", "O", "O", "O", "O", "O", "O", "O", "O", "O", "O", "O", "O", "O", "O", "O", "O", "O", "In", "In", "In", "Ga", "Ga", "Ga", "Ga", "Ga", "Ga", "Ga", "In", "In", "In", "Y", "Y", "Y", "Y", "Y", "Y", "Y", "Y", "Y", "Y", "Y", "Y", "Y"], "cell": [[5.643, 0.0, 0.0], [0.0, 5.643, 0.0], [0.0392, -0.001056, 45.952495]], "positions": [[1.469081, 1.393205, 45.908443], [1.429455, 1.393877, 7.616236], [1.429029, 1.393493, 15.276524], [4.210858, 1.391589, 7.721718], [4.210432, 1.391205, 15.382006], [1.470916, 4.249972, 45.891066], [1.43129, 4.250644, 7.598859], [1.430864, 4.25026, 15.259147], [4.212693, 4.248355, 7.70434], [4.212267, 4.247971, 15.364628], [0.078435, 5.63165, 1.924745], [0.078009, 5.631266, 9.585033], [0.077583, 5.630882, 17.245321], [2.751981, 2.834936, 1.957341], [2.751555, 2.834552, 9.617629], [2.751129, 2.834168, 17.277917], [1.445894, 1.420378, 3.876586], [1.445468, 1.419994, 11.536874], [1.445042, 1.41961, 19.197162], [4.196417, 1.420043, 3.765017], [4.195991, 1.419659, 11.425305], [4.195565, 1.419275, 19.085593], [1.446158, 4.222573, 3.895271], [1.445732, 4.222189, 11.555559], [1.445306, 4.221805, 19.215847], [4.19668, 4.222238, 3.783703], [4.196254, 4.221854, 11.443991], [4.195828, 4.22147, 19.104279], [5.564139, 0.010966, 5.735543], [5.563713, 0.010582, 13.395831], [2.890594, 2.807681, 5.702947], [2.890168, 2.807297, 13.363235], [2.889742, 2.806913, 21.023523], [-0.0, -0.0, -0.0], [5.642574, 5.642616, 7.660288], [5.642148, 5.642232, 15.320576], [2.821074, 2.821116, 7.660288], [2.820648, 2.820732, 15.320576], [5.642787, 5.642808, 3.830144], [5.642361, 5.642424, 11.490432], [5.641935, 5.64204, 19.15072], [2.821287, 2.821308, 3.830144], [2.820861, 2.820924, 11.490432], [2.820435, 2.82054, 19.15072], [2.80737, 5.640042, 1.92238], [2.806944, 5.639658, 9.582668], [2.806518, 5.639274, 17.242956], [5.617295, 2.816849, 1.939591], [5.616869, 2.816465, 9.599879], [5.616443, 2.816081, 17.260167], [2.835205, 0.002575, 5.737908], [2.834779, 0.002191, 13.398196], [0.025279, 2.825768, 5.720698], [0.024853, 2.825384, 13.380986], [0.024427, 2.825, 21.041274], [1.150779, 1.793795, 22.510542], [1.163201, 1.793795, 30.167989], [1.175623, 1.793795, 37.825436], [3.826599, 1.122937, 23.456519], [3.839021, 1.122937, 31.113966], [3.851443, 1.122937, 38.771413], [3.824665, 1.123993, 0.476365], [1.820269, 4.517951, 22.503789], [1.832691, 4.517951, 30.161236], [1.845113, 4.517951, 37.818683], [4.49609, 3.847093, 23.449767], [4.508512, 3.847093, 31.107214], [4.520934, 3.847093, 38.764661], [4.494156, 3.848149, 0.469613], [0.710228, 0.299432, 24.976663], [0.72265, 0.299432, 32.63411], [0.735072, 0.299432, 40.291557], [2.121351, 3.120932, 24.812368], [2.133773, 3.120932, 32.469815], [2.146195, 3.120932, 40.127262], [1.01131, 1.696451, 27.285243], [1.023732, 1.696451, 34.94269], [1.036154, 1.696451, 42.600137], [3.978489, 1.025593, 26.339265], [3.990911, 1.025593, 33.996712], [4.003333, 1.025593, 41.654159], [1.680801, 4.615295, 27.27849], [1.693223, 4.615295, 34.935937], [1.705645, 4.615295, 42.593384], [4.64798, 3.944437, 26.332512], [4.660402, 3.944437, 33.989959], [4.672824, 3.944437, 41.647406], [4.93664, 5.341456, 20.983645], [4.949062, 5.341456, 28.641092], [4.961484, 5.341456, 36.298539], [4.973906, 5.341456, 43.955986], [3.537939, 2.519956, 28.805387], [3.550361, 2.519956, 36.462834], [3.562783, 2.519956, 44.120281], [5.644934, 5.641944, 22.980154], [5.657356, 5.641944, 30.637601], [5.669778, 5.641944, 38.295048], [2.823434, 2.820444, 22.980154], [2.835856, 2.820444, 30.637601], [2.848278, 2.820444, 38.295048], [2.8215, 2.8215, -0.0], [5.651145, 5.641944, 26.808878], [5.663567, 5.641944, 34.466325], [5.675989, 5.641944, 42.123772], [2.829645, 2.820444, 26.808878], [2.842067, 2.820444, 34.466325], [2.854489, 2.820444, 42.123772], [2.894688, 5.300477, 24.881097], [2.90711, 5.300477, 32.538544], [2.919532, 5.300477, 40.195991], [5.579891, 2.478977, 24.907934], [5.592313, 2.478977, 32.565381], [5.604735, 2.478977, 40.222828], [2.75218, 0.340411, 21.079211], [2.764602, 0.340411, 28.736658], [2.777024, 0.340411, 36.394105], [2.789446, 0.340411, 44.051552], [0.079399, 3.161911, 28.709821], [0.091821, 3.161911, 36.367268], [0.104243, 3.161911, 44.024715]]}, "structure_after_relaxing_A": {"symbols": ["O", "O", "O", "O", "O", "O", "O", "O", "O", "O", "O", "O", "O", "O", "O", "O", "O", "O", "O", "O", "O", "O", "O", "O", "O", "O", "O", "O", "O", "O", "O", "O", "O", "Ti", "Ti", "Ti", "Ti", "Ti", "Ti", "Ti", "Ti", "Ge", "Ge", "Ge", "Sr", "Sr", "Sr", "Pb", "Pb", "Pb", "Sr", "Sr", "Pb", "Pb", "Pb", "O", "O", "O", "O", "O", "O", "O", "O", "O", "O", "O", "O", "O", "O", "O", "O", "O", "O", "O", "O", "O", "O", "O", "O", "O", "O", "O", "O", "O", "O", "O", "O", "O", "O", "O", "O", "O", "O", "O", "In", "In", "In", "Ga", "Ga", "Ga", "Ga", "Ga", "Ga", "Ga", "In", "In", "In", "Y", "Y", "Y", "Y", "Y", "Y", "Y", "Y", "Y", "Y", "Y", "Y", "Y"], "cell": [[5.643, 0.0, 0.0], [0.0, 5.643, 0.0], [0.0392, -0.001056, 45.952495]], "positions": [[1.141421, 1.485223, 45.515296], [1.429455, 1.393877, 7.616236], [1.448545, 1.331844, 15.238821], [4.210858, 1.391589, 7.721718], [4.22702, 1.349891, 15.416119], [1.710895, 4.369696, 45.539091], [1.43129, 4.250644, 7.598859], [1.429711, 4.17839, 15.214163], [4.212693, 4.248355, 7.70434], [4.18443, 4.20216, 15.411773], [0.189021, 5.555064, 1.894272], [0.078009, 5.631266, 9.585033], [0.215293, 5.533423, 17.233304], [2.61038, 2.825558, 1.923222], [2.751555, 2.834552, 9.617629], [2.614771, 2.822932, 17.321679], [1.448407, 1.355479, 3.912076], [1.445468, 1.419994, 11.536874], [1.343484, 1.374183, 19.401141], [4.174633, 1.359195, 3.734921], [4.195991, 1.419659, 11.425305], [4.124289, 1.331595, 18.90939], [1.444377, 4.163439, 3.949103], [1.445732, 4.222189, 11.555559], [1.728559, 4.361926, 19.452977], [4.180323, 4.16419, 3.732207], [4.196254, 4.221854, 11.443991], [4.350979, 4.145212, 18.869217], [5.534204, -0.069591, 5.719744], [5.563713, 0.010582, 13.395831], [2.914069, 2.774478, 5.698716], [2.890168, 2.807297, 13.363235], [3.226112, 2.606903, 20.944987], [-0.175271, 0.121772, -0.040958], [5.642574, 5.642616, 7.660288], [5.647907, 5.791426, 15.333111], [2.821074, 2.821116, 7.660288], [2.808441, 2.924193, 15.320081], [5.632849, 5.805896, 3.813632], [5.642361, 5.642424, 11.490432], [5.535035, 5.810714, 19.156572], [2.815198, 2.861834, 3.808128], [2.820861, 2.820924, 11.490432], [2.944551, 2.994824, 19.161846], [2.736076, 5.596742, 1.993335], [2.806944, 5.639658, 9.582668], [2.757413, 5.705855, 17.236058], [5.678929, 3.008408, 1.983916], [5.616869, 2.816465, 9.599879], [5.654294, 3.027529, 17.191238], [2.833098, 0.02758, 5.753135], [2.834779, 0.002191, 13.398196], [0.022384, 3.006231, 5.711928], [0.024853, 2.825384, 13.380986], [0.140995, 2.962428, 21.034673], [1.328427, 1.641733, 22.571222], [1.163201, 1.793795, 30.167989], [1.177527, 1.796623, 37.826041], [3.936936, 1.182397, 23.380928], [3.839021, 1.122937, 31.113966], [3.854605, 1.137149, 38.785467], [3.932082, 1.068302, 0.179211], [1.947929, 4.566849, 22.573268], [1.832691, 4.517951, 30.161236], [1.842446, 4.521076, 37.822739], [4.47539, 3.868836, 23.487788], [4.508512, 3.847093, 31.107214], [4.507195, 3.865716, 38.798448], [4.559905, 3.960815, 0.135952], [0.72462, 0.273465, 25.000555], [0.72265, 0.299432, 32.63411], [0.742525, 0.311108, 40.3049], [2.114184, 3.124518, 24.821543], [2.133773, 3.120932, 32.469815], [2.134229, 3.130741, 40.138131], [1.015077, 1.686607, 27.287908], [1.023732, 1.696451, 34.94269], [1.032579, 1.696749, 42.637671], [3.992652, 1.035112, 26.294862], [3.990911, 1.025593, 33.996712], [4.013115, 1.031456, 41.660943], [1.668134, 4.598391, 27.31263], [1.693223, 4.615295, 34.935937], [1.691433, 4.610914, 42.630234], [4.658594, 3.931085, 26.345501], [4.660402, 3.944437, 33.989959], [4.675635, 3.952762, 41.708812], [5.064942, 5.609139, 20.97761], [4.938226, 5.345631, 28.641435], [4.961484, 5.341456, 36.298539], [5.050661, 5.415657, 44.017641], [3.538749, 2.51521, 28.803075], [3.550361, 2.519956, 36.462834], [3.484949, 2.531453, 44.10886], [5.712773, 5.556467, 23.005929], [5.657356, 5.641944, 30.637601], [5.671025, 5.650199, 38.303402], [2.830102, 2.829678, 22.994968], [2.835856, 2.820444, 30.637601], [2.842362, 2.825725, 38.300941], [2.934951, 2.928628, -0.011112], [5.656073, 5.62547, 26.815648], [5.663567, 5.641944, 34.466325], [5.685313, 5.660356, 42.143532], [2.827975, 2.830166, 26.809307], [2.842067, 2.820444, 34.466325], [2.833911, 2.812001, 42.126303], [2.918113, 5.320109, 24.817702], [2.90711, 5.300477, 32.538544], [2.925569, 5.308876, 40.207893], [5.570068, 2.443732, 24.929489], [5.592313, 2.478977, 32.565381], [5.587975, 2.48902, 40.254748], [2.781114, 0.348832, 21.051418], [2.75479, 0.341239, 28.739192], [2.777024, 0.340411, 36.394105], [2.731974, 0.317971, 44.120314], [0.080639, 3.161774, 28.703879], [0.091821, 3.161911, 36.367268], [0.107945, 3.193754, 44.087089]]}}, "run_times": ["r²SCAN relaxation of a strained layer in the DFT code, 4 runs (20 atoms): 30 to 102 s each on 16 vCPUs (AMD EPYC, Intel Xeon).", "r²SCAN bands and permittivity of a strained layer in the DFT code, 2 runs (20 atoms): 128 to 311 s each on 16 vCPUs (Intel Xeon).", "r²SCAN, HSE06, dielectric-dependent hybrid and spin–orbit levels of a strained layer in the DFT code, 2 runs (20 atoms): 117 to 149 s each on 16 vCPUs (AMD EPYC).", "r²SCAN relaxation of the superlattice (120 atoms): 297 s on 16 vCPUs (AMD EPYC)."]}